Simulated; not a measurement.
{"formula": "TiNiSi", "space_group": "Pnma", "property": "phonon spectrum", "method": {"name": "harmonic phonons by finite displacements in r²SCAN", "program": "The DFT code for the forces and phonopy 4.13 for the interpolation, with our own scripts for the force constants and sums", "known_error": "In our tests on crystals that r²SCAN makes metals without moments, the entropy at 298 K was typically 2% from the measured one and at worst 13% too low (13 crystals), the highest optical frequency at Γ, without any longitudinal shift, typically 4% and at worst 14% (14), and the zone's boundary wasn't tested."}, "notes": ["The force constants are from frozen waves at 9 distinct wavevectors, on a superlattice that is at least 14 Å across.", "The electrons are smeared by 0.15 eV, which weakens any anomaly that comes from the Fermi surface.", "The sums over the modes are given whether or not the crystal survives to each temperature, and leave out anharmonicity, thermal expansion and the electrons' part.", "The k-points can move a metal's low modes far: in our tests a denser mesh raised one by half in one metal, and made a large imaginary one real in another.", "An instability that the Fermi surface causes between the calculated wavevectors could be missed, as could a weak one to a uniform strain.", "The Debye temperature is that of a Debye spectrum with the same mean frequency, and can lie far from the usual one, which rests on the sound waves.", "The dispersion's lines are in the reciprocal axes of the conventional cell, and run from Γ up to the wave that doubles the primitive cell. A point with * is interpolated, which is least sure for the lowest branches, and can make a real mode imaginary.", "Wavevectors q are in the reciprocal axes of the conventional cell."], "caution": "Some of these results are doubtful; see the notes after them.", "values": {"has_imaginary_modes": false, "highest_frequency_cm-1": 445, "optical_frequencies_at_gamma_cm-1": [157, 166, 166, 169, 187, 191, 194, 215, 221, 226, 231, 233, 234, 237, 239, 240, 249, 251, 251, 278, 288, 365, 376, 380, 385, 400, 401, 408, 408, 411, 414, 429, 434], "frequencies_at_zone_boundary_cm-1": {"q = (0, 0, 1/2)": [102, 102, 104, 104, 167, 167, 190, 190, 190, 190, 208, 208, 222, 222, 226, 226, 238, 238, 245, 245, 252, 252, 287, 287, 373, 373, 383, 383, 404, 404, 405, 405, 412, 412, 434, 434], "q = (1/2, 0, 0)": [111, 111, 122, 122, 156, 156, 172, 172, 192, 192, 219, 219, 227, 227, 230, 230, 237, 237, 243, 243, 253, 253, 279, 279, 375, 375, 387, 387, 397, 397, 408, 408, 418, 418, 421, 421], "q = (1/2, 0, 1/2)": [128, 128, 135, 135, 158, 158, 165, 165, 202, 202, 220, 220, 227, 227, 233, 233, 237, 237, 237, 237, 258, 258, 267, 267, 375, 375, 385, 385, 400, 400, 407, 407, 419, 419, 421, 421], "q = (0, 1/2, 1/2)": [144, 144, 166, 166, 170, 170, 193, 193, 202, 202, 203, 203, 218, 218, 223, 223, 232, 232, 242, 242, 257, 257, 269, 269, 374, 374, 376, 376, 398, 398, 416, 416, 420, 420, 444, 444], "q = (1/2, 1/2, 1/2)": [148, 148, 148, 148, 182, 182, 182, 182, 205, 205, 205, 205, 227, 227, 227, 227, 240, 240, 240, 240, 248, 248, 248, 248, 374, 374, 374, 374, 410, 410, 410, 410, 433, 433, 433, 433], "q = (0, 1/2, 0)": [150, 150, 156, 156, 173, 173, 180, 180, 203, 203, 204, 204, 220, 220, 231, 231, 235, 235, 248, 248, 248, 248, 267, 267, 374, 374, 375, 375, 400, 400, 416, 416, 419, 419, 445, 445], "q = (1/2, 1/2, 0)": [155, 155, 155, 155, 177, 177, 177, 177, 206, 206, 206, 206, 217, 217, 217, 217, 242, 242, 242, 242, 254, 254, 254, 254, 375, 375, 375, 375, 408, 408, 408, 408, 432, 432, 432, 432]}, "dispersion_cm-1": {"(ζ, 0, 0)": {"ζ = 0": [0, 0, 0, 158, 166, 166, 169, 187, 191, 194, 215, 221, 226, 231, 233, 234, 237, 239, 240, 249, 251, 251, 278, 288, 365, 376, 380, 385, 400, 401, 408, 408, 411, 414, 429, 434], "ζ = 1/4*": [60, 66, 96, 148, 153, 163, 168, 182, 184, 203, 215, 221, 227, 228, 229, 237, 238, 238, 240, 245, 248, 266, 273, 280, 370, 377, 383, 385, 399, 405, 406, 407, 411, 414, 427, 430], "ζ = 1/2": [111, 111, 122, 122, 156, 156, 172, 172, 192, 192, 219, 219, 227, 227, 230, 230, 237, 237, 243, 243, 253, 253, 279, 279, 375, 375, 387, 387, 397, 397, 408, 408, 418, 418, 421, 421]}, "(0, ζ, 0)": {"ζ = 0": [0, 0, 0, 158, 166, 166, 169, 187, 191, 194, 215, 221, 226, 231, 233, 234, 237, 239, 240, 249, 251, 251, 278, 288, 365, 376, 380, 385, 400, 401, 408, 408, 411, 414, 429, 434], "ζ = 1/4*": [101, 108, 146, 161, 166, 167, 173, 189, 195, 195, 199, 210, 217, 223, 227, 228, 236, 242, 247, 254, 255, 257, 261, 263, 378, 378, 381, 389, 396, 402, 405, 413, 422, 427, 428, 431], "ζ = 1/2": [150, 150, 156, 156, 173, 173, 180, 180, 203, 203, 204, 204, 220, 220, 231, 231, 235, 235, 248, 248, 248, 248, 267, 267, 374, 374, 375, 375, 400, 400, 416, 416, 419, 419, 445, 445]}, "(0, 0, ζ)": {"ζ = 0": [0, 0, 0, 158, 166, 166, 169, 187, 191, 194, 215, 221, 226, 231, 233, 234, 237, 239, 240, 249, 251, 251, 278, 288, 365, 376, 380, 385, 400, 401, 408, 408, 411, 414, 429, 434], "ζ = 1/4*": [54, 54, 90, 138, 147, 175, 180, 192, 194, 202, 211, 216, 222, 226, 227, 231, 236, 239, 242, 248, 251, 252, 282, 288, 367, 379, 379, 385, 401, 401, 408, 409, 410, 413, 431, 434], "ζ = 1/2": [102, 102, 104, 104, 167, 167, 190, 190, 190, 190, 208, 208, 222, 222, 226, 226, 238, 238, 245, 245, 252, 252, 287, 287, 373, 373, 383, 383, 404, 404, 405, 405, 412, 412, 434, 434]}}, "density_of_states": {"bin_width_cm-1": 25, "percent_of_modes": [0, 0, 0, 1, 2, 5, 8, 8, 15, 16, 9, 1, 0, 0, 3, 11, 12, 7]}, "mean_frequency_cm-1": 272, "mean_frequency_by_element_cm-1": {"Ti": 243, "Ni": 214, "Si": 358}, "debye_temperature_of_the_mean_frequency_K": 521, "widest_gap_cm-1": 77, "branch_groups": [{"branches": 24, "range_cm-1": [0, 288], "kinetic_energy_percent": {"Ni": 46, "Ti": 44}}, {"branches": 12, "range_cm-1": [365, 445], "kinetic_energy_percent": {"Si": 80, "Ti": 12}}], "zero_point_energy_meV_per_atom": 50.5, "vibrational_free_energy_meV_per_atom": {"50 K": 50, "100 K": 49, "200 K": 40, "298 K": 21, "600 K": -75, "1000 K": -260}, "vibrational_entropy_J_per_K_mol_atoms": {"50 K": 0.6, "100 K": 4.3, "200 K": 14.0, "298 K": 21.9, "600 K": 38.0, "1000 K": 50.4}, "isochoric_heat_capacity_J_per_K_mol_atoms": {"50 K": 2.2, "100 K": 9.3, "200 K": 18.1, "298 K": 21.4, "600 K": 24.0, "1000 K": 24.6}, "isochoric_specific_heat_at_298_K_J_per_g_K": 0.477, "mean_on_site_force_constant_N_per_m": {"Ti": 182, "Ni": 174, "Si": 227}, "rms_displacement_along_one_axis_at_298_K_Å": {"Ti": 0.062, "Ni": 0.063, "Si": 0.063}, "rms_displacement_along_one_axis_at_0_K_Å": {"Ti": 0.04, "Ni": 0.039, "Si": 0.044}, "rms_displacement_by_axis_at_298_K_Å": {"Ti": {"a": 0.06, "b": 0.065, "c": 0.061}, "Ni": {"a": 0.063, "b": 0.063, "c": 0.061}, "Si": {"a": 0.062, "b": 0.06, "c": 0.066}}}, "structure": {"cell": {"a": 6.128, "b": 3.642, "c": 6.967}, "sites": [["Ti", "4c", 0.0218, 0.25, 0.1814], ["Ni", "4c", 0.1401, 0.25, 0.5603], ["Si", "4c", 0.2667, 0.25, 0.8787]], "relaxed_in": "r²SCAN", "starting_structure": "a measured one from the Crystallography Open Database"}, "ground_state": {"method": "r²SCAN", "program": "dft", "energy_above_hull_meV_per_atom": 0, "magnetic_order": "none"}, "notes_on_the_results": {"notes": ["The zone's boundary is listed only where a wave doubles the cell. The softest mode there has 48% of its kinetic energy on Ni, 32% on Ti and 20% on Si, and moves the atoms mostly along b.", "It's calculated as a metal, without LO–TO splitting, so if the real crystal has a gap, the top of each band of modes may be too low.", "The remaining notes are on the crystal's structure and ground state.", "Learned potentials relaxed some other structures of this formula and put them higher, and DFT didn't calculate them, so one may still be lower."]}, "run_times": {"this_property": ["r²SCAN single point, 69 runs: from 13 s (12 atoms, 720 k-points) to 6.2 min (48 atoms, 180 k-points) on 16 vCPUs, summing to 2.2 h.", "phonopy, phonon spectrum and thermal properties from given force constants (12 atoms): 3 s on 4 vCPUs (AMD EPYC).", "phonopy, phonon density of states from given force constants (12 atoms): 3 s on 4 vCPUs (AMD EPYC).", "phonopy, phonon dispersion from given force constants (12 atoms): 2 s on 4 vCPUs (AMD EPYC).", "Together these used 35 vCPU-hours."]}}